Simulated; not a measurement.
{"series": "Ions by the loss of SMe2 from B(SMe2)X3, in the gas", "what_changes": "the ligand X", "about": "These values are gathered from the members' own records, and the series may have further members that aren't given here. A pair of members is compared in the methods that have both. The methods disagree on it if two put it in opposite orders, each by more than any stated margin, and it's otherwise too close to tell if one is within that margin. Signs are counted likewise. A percentage is null where the mean size is within the margin. Agreement between methods doesn't show that they're right.", "quantities": [{"quantity": "the threshold at 0 K of dissociative ionisation, in eV", "methods_and_checks": ["A threshold is the least energy that an electron has to bring for the parts at rest, with no barrier or resonance calculated, and a negative one means that the step gives out energy. Single points in PySCF, in a triple-zeta basis with diffuse functions (quadruple zeta for CCSD(T)), on ωB97X-D3(BJ) structures, with a shared spin–orbit shift and, unless the value is vertical, zero-point energy. A member may never have been made. Each ion has the lowest form that any start reached. Other isomers weren't searched for, and may lie lower. The check that follows covers only the members that are marked as within it. On 16 measured thresholds of dissociative ionisation (of halomethanes, three hydrides and three carbonyls), ωB97M-V is off by a mean of 0.25 eV (2.1%), which passes the limit of 3% that was set beforehand, as do its trends."], "members": [{"member": "e⁻ + BH3(SMe2) → BH3⁺ + Me2S + 2 e⁻ (X = H)", "ωB97M-V": 12.92, "PBE0-D3(BJ)": 12.99, "r²SCAN-D4": 12.93, "B2GP-PLYP-D3(BJ)": 12.85, "CCSD(T)": 13.02}, {"member": "e⁻ + BMe3(SMe2) → BMe3⁺ + Me2S + 2 e⁻ (X = Me)", "ωB97M-V": 10.06, "PBE0-D3(BJ)": 9.98, "r²SCAN-D4": 9.8, "B2GP-PLYP-D3(BJ)": 10.09, "CCSD(T)": 10.28}, {"member": "e⁻ + BF3(SMe2) → BF3⁺ + Me2S + 2 e⁻ (X = F)", "note": "ωB97M-V is 0.36 eV from CCSD(T) for this value, so the main value is unsure.", "ωB97M-V": 15.63, "PBE0-D3(BJ)": 15.54, "r²SCAN-D4": 15.31, "B2GP-PLYP-D3(BJ)": 15.84, "CCSD(T)": 16.0}, {"member": "e⁻ + BCl3(SMe2) → BCl3⁺ + Me2S + 2 e⁻ (X = Cl)", "ωB97M-V": 12.06, "PBE0-D3(BJ)": 11.98, "r²SCAN-D4": 11.81, "B2GP-PLYP-D3(BJ)": 12.08, "CCSD(T)": 12.2}, {"member": "e⁻ + BBr3(SMe2) → BBr3⁺ + Me2S + 2 e⁻ (X = Br)", "ωB97M-V": 11.19, "PBE0-D3(BJ)": 11.12, "r²SCAN-D4": 10.96, "B2GP-PLYP-D3(BJ)": 11.19, "CCSD(T)": 11.3}], "agreement": {"margin": 0.05, "all methods": {"on_each_member's_sign": {"agree": 5, "disagree": 0}, "on_each_pair's_order": {"agree": 10, "disagree": 0}}, "PBE0-D3(BJ) against ωB97M-V": {"on_each_member's_sign": {"agree": 5, "disagree": 0}, "on_each_pair's_order": {"agree": 10, "disagree": 0}, "mean_difference": -0.05, "mean_absolute_difference_as_percent_of_the_mean_size": 0.6, "mean_absolute_difference_in_changes_between_members_as_percent_of_their_mean_size": 2.6}, "r²SCAN-D4 against ωB97M-V": {"on_each_member's_sign": {"agree": 5, "disagree": 0}, "on_each_pair's_order": {"agree": 10, "disagree": 0}, "mean_difference": -0.21, "mean_absolute_difference_as_percent_of_the_mean_size": 1.7, "mean_absolute_difference_in_changes_between_members_as_percent_of_their_mean_size": 5.4}, "B2GP-PLYP-D3(BJ) against ωB97M-V": {"on_each_member's_sign": {"agree": 5, "disagree": 0}, "on_each_pair's_order": {"agree": 10, "disagree": 0}, "mean_difference": 0.038, "mean_absolute_difference_as_percent_of_the_mean_size": 0.5, "mean_absolute_difference_in_changes_between_members_as_percent_of_their_mean_size": 4.6}, "CCSD(T) against ωB97M-V": {"on_each_member's_sign": {"agree": 5, "disagree": 0}, "on_each_pair's_order": {"agree": 10, "disagree": 0}, "mean_difference": 0.188, "mean_absolute_difference_as_percent_of_the_mean_size": 1.5, "mean_absolute_difference_in_changes_between_members_as_percent_of_their_mean_size": 5.1}}}, {"quantity": "the threshold at 0 K of dissociative attachment, with the electron on what remains, in eV", "methods_and_checks": ["A threshold is the least energy that an electron has to bring for the parts at rest, with no barrier or resonance calculated, and a negative one means that the step gives out energy. Single points in PySCF, in a triple-zeta basis with diffuse functions (quadruple zeta for CCSD(T)), on ωB97X-D3(BJ) structures, with a shared spin–orbit shift and, unless the value is vertical, zero-point energy. A member may never have been made. Each ion has the lowest form that any start reached. Other isomers weren't searched for, and may lie lower. Thresholds of attachment aren't checked against measurements."], "members": [{"member": "e⁻ + BF3(SMe2) → BF3⁻ + Me2S (X = F)", "ωB97M-V": 1.0, "PBE0-D3(BJ)": 0.91, "r²SCAN-D4": 0.89, "B2GP-PLYP-D3(BJ)": 0.98, "CCSD(T)": 1.01}, {"member": "e⁻ + BCl3(SMe2) → BCl3⁻ + Me2S (X = Cl)", "ωB97M-V": 0.24, "PBE0-D3(BJ)": 0.16, "r²SCAN-D4": 0.02, "B2GP-PLYP-D3(BJ)": 0.21, "CCSD(T)": 0.16}, {"member": "e⁻ + BBr3(SMe2) → BBr3⁻ + Me2S (X = Br)", "ωB97M-V": 0.03, "PBE0-D3(BJ)": -0.04, "r²SCAN-D4": -0.21, "B2GP-PLYP-D3(BJ)": 0.02, "CCSD(T)": -0.07}], "agreement": {"margin": 0.05, "all methods": {"on_each_member's_sign": {"agree": 1, "disagree": 0, "too_close_to_tell": 2}, "on_each_pair's_order": {"agree": 3, "disagree": 0}}, "PBE0-D3(BJ) against ωB97M-V": {"on_each_member's_sign": {"agree": 2, "disagree": 0, "too_close_to_tell": 1}, "on_each_pair's_order": {"agree": 3, "disagree": 0}, "mean_difference": -0.08, "mean_absolute_difference_as_percent_of_the_mean_size": 18.9, "mean_absolute_difference_in_changes_between_members_as_percent_of_their_mean_size": 2.1}, "r²SCAN-D4 against ωB97M-V": {"on_each_member's_sign": {"agree": 1, "disagree": 0, "too_close_to_tell": 2}, "on_each_pair's_order": {"agree": 3, "disagree": 0}, "mean_difference": -0.19, "mean_absolute_difference_as_percent_of_the_mean_size": 44.9, "mean_absolute_difference_in_changes_between_members_as_percent_of_their_mean_size": 13.4}, "B2GP-PLYP-D3(BJ) against ωB97M-V": {"on_each_member's_sign": {"agree": 2, "disagree": 0, "too_close_to_tell": 1}, "on_each_pair's_order": {"agree": 3, "disagree": 0}, "mean_difference": -0.02, "mean_absolute_difference_as_percent_of_the_mean_size": 4.7, "mean_absolute_difference_in_changes_between_members_as_percent_of_their_mean_size": 2.1}, "CCSD(T) against ωB97M-V": {"on_each_member's_sign": {"agree": 2, "disagree": 0, "too_close_to_tell": 1}, "on_each_pair's_order": {"agree": 3, "disagree": 0}, "mean_difference": -0.0567, "mean_absolute_difference_as_percent_of_the_mean_size": 15.0, "mean_absolute_difference_in_changes_between_members_as_percent_of_their_mean_size": 11.3}}}]}